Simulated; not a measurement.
{"film": "amorphous InGaZnO₄ of low density (4.75 g/cm³)", "defect": "one H in an oxygen vacancy", "method": "Plane-wave PAW DFT in VASP 6.6.1, with the potentials In_d, Ga_d_GW, Zn, O and H, at 450 eV, in a periodic amorphous cell of about 72 metal atoms, made self-consistent at the one k-point (¼, ¼, ¼). Each run begins with a rough one in PBEsol, which in a charged cell gives a BRMIX warning, as it starts from neutral atoms. Every run is a single point at a structure that r²SCAN relaxed in our DFT code, in a cell that a learned potential had quenched. A defect's structure is a minimum from a search about one site. It needn't be the lowest there, nor its charge the stable one. The cell has one defect for about 100 O, and a uniform background cancels any charge. Its O are matched to the perfect film's by the least movement, which also names any vacant site, and a distance from the defect is from the nearest of that site and its H. r²SCAN and LAK are meta-GGAs, and HSE06 is a screened hybrid. A shift is a core electron's binding energy, as XPS sees it, less its element's mean in the perfect cell. An initial-state shift has no hole, and is that of the depth of r²SCAN's 1s level, for the metals too. A shift with the hole comes from the cost in total energy of taking an electron from one atom's O 1s, In 3d, Ga 2p or Zn 2p shell and out of the cell, while the valence electrons relax, without spin, and the atoms and the other core electrons are held. That cost less the 1s level's depth is set against its mean over eight O, or two atoms of that metal, drawn at random from the perfect cell, and the difference is added to the initial-state shift. A defect's cell is aligned with the perfect one on the levels of the half of the atoms that lie furthest from the defect. The atoms described are any hydroxyl's O, the nearest metal to any H on metal and, where electrons are trapped, the nearby metal or pair of metals whose spheres gain most s electrons in r²SCAN. Beside an H, those must also match the metals that hold the electrons in our DFT code. If that leaves no O or no metal, the most changed one is added, which is that within 4 Å whose 1s level the defect moves most, up or down. In, Ga and Zn count as bonded to O within 2.65, 2.35 and 2.5 Å, and to H within 2.45, 2.2 and 2.25, and H to O within 1.3.", "film's_making": "The film is modelled by 8 cubic, periodic and stoichiometric cells of 168 atoms, with no surface and no hydrogen of their own. A learned potential cooled each from a melt, at 10 K/ps from 1,900 to 700 K, in a swollen box that it then released, which left it less dense, with wider voids. r²SCAN relaxed the cells to zero pressure, though a cube keeps a shear stress of about 1 GPa, and aged them: it put a vacancy (neutral, and +2) or a proton at each O, or a hydride beside each metal atom, relaxed, undid that and relaxed again, and kept any form that was over 0.04 eV lower with no O–O or metal–metal bond. A wider search can still find lower ones. A sputtered or ALD film isn't made so, and its structure may differ.", "known_errors": "An initial-state shift can have the wrong sign beside a defect: in our first 450 or so defects, r²SCAN's hole added 0.4 to 1.0 eV at a hydroxyl, and took 0.3 to 1.0 eV from a metal with trapped electrons, 0.2 ± 0.1 from a hydride's metal and 0.1 ± 0.2 from an O beside a vacancy. Beside a charged defect that was alone, with no free carriers, the shifts would be roughly 0.2 eV higher for each positive charge and lower for each negative one, which can be 100% of them, and that isn't added. The few drawn atoms leave the zero of the shifts with a hole unsure by about 0.04 eV, or 8% of a shift of 0.5 eV. In five defects' cells, a cutoff of 600 eV or four k-points moved r²SCAN's shifts by at most 0.01 eV, or 2% of their mean size. Between gases, such shifts were within about 5% of those of PySCF with all electrons, though each metal had only two or three gases. No larger cell was tried, and no second code has repeated a film.", "lab_check": "Against hydroxyls' measured O 1s shifts in eight crystalline hydroxides and oxyhydroxides, r²SCAN's were 14% (0.16 eV) off on average, mostly too small, which passes our bar of 25%. LAK's and HSE06's were 12% off. In amorphous InGaZnO₄, ZnGa₂O₄ and ZnAl₂O₄, seven separations of O 1s from a metal's line, less the same in that metal's own oxide, were 92% (0.23 eV) off in r²SCAN, which misses that bar, though the sources themselves scatter by 0.1 to 0.3 eV. The shifts of metal–metal bonds in GaSe and InSe had the right sign and were 33% too small, but are too few for a test. No shift at a vacancy or a hydride was checked.", "series": "XPS shifts: single H atoms in oxygen vacancies in amorphous InGaZnO₄ of low density (4.75 g/cm³)", "cell": {"name": "cell 6, site 84", "atoms_with_no_defect": "In24 Ga24 Zn24 O96", "side_Å": 13.84, "film's_density_g/cm³": 4.75}, "charge": "−1", "hydrogen_is": "H on metal", "metals_about_the_vacant_site_in_the_perfect_film": "InGa2Zn", "atoms_within_4_Å_of_the_defect_or_described_below,_by_their_numbers_in_this_cell,_xyz_in_Å": "the vacant site: -0.11 0.39 -0.30; H 167: 0.00 0.00 0.00; Ga 35: -1.24 -0.73 0.69; Ga 28: 1.43 -0.39 -1.60; In 14: 1.29 1.80 0.85; O 158: 0.43 0.63 -2.64; O 115: 2.47 0.37 -0.19; O 81: -0.60 2.49 1.35; O 166: 0.76 -2.17 -1.47; O 159: -2.52 0.53 1.00; O 103: -0.72 -1.54 2.25; O 140: -1.97 -2.09 -0.33; Ga 26: 0.11 2.38 -2.41; O 142: 1.32 2.87 -1.06; Zn 61: -2.76 1.72 -0.57; O 100: 1.55 0.47 2.59; O 83: -1.61 2.85 -1.82; Zn 58: -0.41 -3.31 -0.51; Ga 25: 0.21 -0.49 3.44; In 8: -2.02 1.68 2.72; O 144: 0.70 -3.69 1.10; O 97: 2.95 -1.19 -2.40; Zn 53: -4.56 0.35 -1.20", "about_this_form": ["A wider search in r²SCAN has since found a lower form at this site and charge.", "Its H is bonded as at charge +1, and metals nearby trap the two further electrons. Except in Ga-rich films with no In, such forms nearly always lie over their site's form at +1 in HSE06, even with the Fermi level at the conduction edge."], "atoms": [{"line": "O 1s of atom 159", "is": "the most changed O within 4 Å", "neighbours_(and_how_many_O_each_metal_has)": "Ga at 1.83 Å (3 O), Zn at 1.99 Å (3 O), In at 2.13 Å (5 O)", "from_the_defect_Å": 2.75, "in_the_perfect_film": "Ga at 1.91 Å (4 O), Zn at 1.93 Å (3 O), Zn at 1.99 Å (5 O), In at 2.34 Å (5 O)", "moved_from_there_Å": 0.11, "initial-state_shift_in_r²SCAN_eV": -0.38, "of_which_the_change_from_the_perfect_film_eV": -1.09, "shift_with_the_hole_eV": {"r²SCAN": -0.59, "LAK": -0.61, "HSE06": -0.63}}, {"line": "Ga 2p of atom 35", "is": "the nearest metal to an H on metal", "neighbours": "O at 1.83, 1.84 and 1.85 Å; H at 1.59 Å; nearest metal Zn at 2.96 Å", "from_the_defect_Å": 1.59, "in_the_perfect_film": "O at 1.82, 1.83, 1.84 and 1.91 Å; nearest metal Zn at 2.86 Å", "moved_from_there_Å": 0.09, "initial-state_shift_in_r²SCAN_eV": -0.17, "of_which_the_change_from_the_perfect_film_eV": -0.23, "shift_with_the_hole_eV": {"r²SCAN": -0.35, "LAK": -0.36, "HSE06": -0.38}}, {"line": "Zn 2p of atom 53", "is": "a metal with a share of the trapped electrons", "neighbours": "O at 1.91 Å; nearest metal Zn at 2.35 Å", "from_the_defect_Å": 4.54, "in_the_perfect_film": "O at 1.88, 1.92 and 1.93 Å; nearest metal Ga at 2.96 Å", "moved_from_there_Å": 1.83, "s_electrons_gained_in_r²SCAN": 0.21, "initial-state_shift_in_r²SCAN_eV": 0.92, "of_which_the_change_from_the_perfect_film_eV": 0.07, "shift_with_the_hole_eV": {"r²SCAN": 0.43, "LAK": 0.42, "HSE06": 0.41}}, {"line": "Zn 2p of atom 61", "is": "a metal with a share of the trapped electrons", "neighbours": "O at 1.99, 2.00 and 2.04 Å; nearest metal Zn at 2.35 Å", "from_the_defect_Å": 2.98, "in_the_perfect_film": "O at 1.95, 1.99, 2.02, 2.09 and 2.35 Å; nearest metal Ga at 2.86 Å", "moved_from_there_Å": 1.01, "s_electrons_gained_in_r²SCAN": 0.07, "initial-state_shift_in_r²SCAN_eV": 0.34, "of_which_the_change_from_the_perfect_film_eV": 0.05, "shift_with_the_hole_eV": {"r²SCAN": -0.19, "LAK": -0.18, "HSE06": -0.26}}], "other_atoms_within_4_Å": {"columns": "the atom (and its neighbours), its distance from the defect in Å, its initial-state shift in r²SCAN, and the change in that from the perfect film, in eV", "rows": ["Ga 28 (4 O and 1 H, was 5 O) 2.16 -0.23 0.09", "In 14 (5 O and 1 H, was 6 O) 2.30 0.05 0.32", "O 158 (Ga2, was Ga2Zn) 2.41 -1.09 -0.41", "O 115 (InGa2) 2.50 0.27 0.39", "O 81 (In3, was In3Zn) 2.72 -0.45 -0.55", "O 166 (Ga2Zn) 2.73 -0.28 0.05", "O 103 (InGa2) 2.82 -0.28 -0.23", "O 140 (Ga2Zn) 2.89 0.14 -0.17", "Ga 26 (4 O) 2.91 -0.44 -0.10", "O 142 (InGa2) 2.96 -0.22 0.03", "O 100 (In2Ga) 3.06 0.17 0.01", "O 83 (InGaZn2) 3.26 0.28 -0.20", "Zn 58 (4 O) 3.38 -0.27 -0.09", "Ga 25 (4 O) 3.48 -0.19 -0.09", "In 8 (5 O) 3.79 -0.30 -0.47", "O 144 (InGaZn) 3.91 -0.17 -0.05", "O 97 (Ga3) 3.99 -0.27 0.30"]}, "initial-state_shifts_in_r²SCAN_of_the_cell's_95_O": {"mean_change_from_the_perfect_film_of_the_12_within_4_Å_eV": -0.16, "greatest_eV": {"here": 1.14, "at_the_same_sites_in_the_perfect_film": 1.05}, "number_over_+0.8_eV": {"here": 1, "at_the_same_sites_in_the_perfect_film": 2}}, "rough_addition_to_the_shifts_beside_the_defect_if_it_were_alone,_with_no_background_or_free_carriers,_as_a_point_charge_in_the_film's_calculated_static_permittivity_eV": -0.3, "mean_seconds_for_one_hole_on_16_vCPUs,_with_the_last_two_starting_from_r²SCAN's_orbitals": {"the start in PBEsol": 402, "r²SCAN": 636, "LAK": 683, "HSE06": 2819}, "run_times": ["r²SCAN ground state, with core levels and field gradients, in VASP, 2 runs (168 atoms): 946 to 1,453 s each on 16 vCPUs (Intel Xeon).", "single points with a core hole in r²SCAN, then LAK, then HSE06, in VASP, 4 runs (168 atoms): 3,127 to 6,611 s each on 16 vCPUs (AMD EPYC, Intel Xeon).", "LAK ground state, with core levels and field gradients, in VASP (168 atoms): 866 s on 16 vCPUs (Intel Xeon).", "HSE06 ground state, with core levels and field gradients, in VASP (168 atoms): 2,978 s on 16 vCPUs (Intel Xeon)."]}